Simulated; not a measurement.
{"formula": "FeRu3Ir4", "space_group": "C2/m", "property": "magnetocrystalline anisotropy and orbital moments", "method": {"name": "r²SCAN with spin–orbit coupling, in the projected form, by second variation, summed by tetrahedra", "program": "dft", "known_error": "On 20 ferromagnetic metals in our tests, given their measured structures and orders, it had the measured easy direction for 16 and the anisotropy constant within a factor of two for 10, but another order can reverse its sign. r²SCAN has no unique form for spins that can tilt. On 60 random magnets with small cells, in the DFT code but with smearing, older PAW data and coarser k-meshes, the spin–orbit part in its multicollinear form, which we trust less, differed from the projected form's by a median of 21%, and had the other sign for 6. In the projected form, second variation came within 10% of self-consistent runs for 56 of the 58 of those that had both."}, "notes": ["With so heavy an element, second variation can be a third off a self-consistent result.", "The anisotropy is for 0 K, and includes the dipolar energy. We haven't tested the orbital moments against measurements.", "An element's sites are numbered as they come in the structure.", "The remaining notes are on the crystal's structure and ground state.", "r²SCAN puts the magnetic metals Cr, Fe and Co too low in energy beside many of their compounds, so one that has been made can seem unstable, most of all where that element is among its competing phases.", "r²SCAN can give a metal moments that are too large, or that the real one lacks, and can choose the wrong order."], "structure": {"cell": {"a": 17.651, "b": 2.694, "c": 4.644, "beta": 94.79}, "sites": [["Fe", "2a", 0, 0, 0], ["Ru", "2d", 0, 0.5, 0.5], ["Ru", "4i", 0.2483, 0, 0.7524], ["Ir", "4i", 0.1246, 0, 0.3777], ["Ir", "4i", 0.3751, 0, 0.1237]], "relaxed_in": "r²SCAN", "starting_structure": "a calculated one from the Alexandria database"}, "values": {"anisotropy_constant_MJ_per_m3": 1.19, "anisotropy_energy_meV_per_magnetic_atom": 0.82, "easy_axis": "[0.09 0 1]", "hard_axis": "[1 0 −1]", "direction_is_clear_of_the_k_point_error": true, "orbital_moments_μB": {"spins along [0.09 0 1]": {"Fe": 0.105, "Ru2": -0.001, "Ir1": 0.005, "Ir2": -0.004}, "spins along b": {"Fe": 0.086, "Ru2": -0.009, "Ir1": -0.007, "Ir2": -0.015}}}, "ground_state": {"method": "r²SCAN", "program": "dft", "energy_above_hull_meV_per_atom": 74, "magnetic_order": "antiferromagnetic"}, "notes_on_the_results": {"notes": ["In the calculated order, spins are parallel out to 2.69 Å, and opposed in all of the Fe–Fe pairs at 4.64 Å and in all at 5.37 Å. The real crystal's pattern can be another.", "Spin–orbit coupling is added to the collinear state by second variation. In r²SCAN the spin moments within atomic spheres are Fe ±3.14, Ru2 ±0.06, Ir2 ±0.03 μB.", "The easiest direction is [0.09 0 1]. Spins along b cost 0.82 meV per magnetic atom more, and along [1 0 −1], the hardest, 1.36. The barrier between the first two is K = 1.19 MJ/m³, to within about 0.07 from the k-points and how they are summed.", "In meV per magnetic atom, the energy along b less that along [0.09 0 1] is made of +0.98 from spin–orbit coupling in second variation with smearing, −0.06 from removing the smearing and −0.10 from the dipolar fields between the atoms (without a sample's shape). Half the change in each element's spin–orbit energy is Fe +0.06, Ru +0.20, Ir +0.83. That splits what two elements cause together equally between them, and would add up to the first part if second order were exact.", "Orbital moments are means over a site's atoms, projected on orthogonalised (Löwdin) atomic orbitals, in second variation, and positive where parallel to the atom's spin.", "The dipolar part is summed over the spin density of the run without spin–orbit coupling. It leaves out each atom's field on itself, taking an atom to be all the points that lie nearest to it.", "In its projected form, r²SCAN sees the spin density only along the direction that is being tested, so a tilt of the spins away from that direction has no exchange field.", "The finest k-mesh has 6,075 points. The directions' energies are summed on it by tetrahedra, which have no smearing but converge more slowly with the k-mesh. The density, the spin and orbital moments and the elements' shares have a Gaussian smearing of 0.1 eV. The PAW data and the cutoff, of 627 eV, are the defaults of the DFT code."]}, "run_times": {"this_property": ["r²SCAN single point (16 atoms, 225 k-points, spin-polarised): 44 s on 8 vCPUs (Intel Xeon).", "NumPy and SciPy, dipolar sum over the spin density: 5 s on 8 vCPUs (Intel Xeon).", "r²SCAN single point with force-theorem magnetic anisotropy, continued from the converged state, 2 runs (16 atoms, 225 k-points, spin-polarised): 12 min (1,800-point k-mesh for the non-self-consistent bands) and 35 min (6,075-point k-mesh for the non-self-consistent bands) on 8 vCPUs (Intel Xeon).", "Together these used 6.2 vCPU-hours."]}}